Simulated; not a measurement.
{"formula": "Sr4BiAsN", "space_group": "Cmcm", "property": "relaxed structure and formation energy", "method": {"name": "r²SCAN+rVV10", "program": "dft"}, "notes": ["A learned potential took the relaxation's first steps, and DFT finished it. No distortion of lower symmetry was looked for, except any that an order of spins or orbitals brings, so the crystal may be unstable against one.", "The values with spin–orbit coupling rest on a further run, with no atom moved and the spins started along c. All the others leave it out.", "The hull is built from a list of measured and predicted phases of these elements, in the same method. Most of those were relaxed by a learned potential and then loosely by DFT, which in a few left the potential's cell as it was.", "Without spin–orbit coupling, which lowers free atoms of Tl, Pb, Bi and Po, the cohesive energy is too high.", "The states at the Fermi level are averaged over about 0.1 eV.", "A label such as Sr1 counts that element's sites, in the structure's order.", "Our list of phases has no other structure of this formula, so none was compared."], "caution": "Some of these results are doubtful; see the notes after them.", "values": {"formation_energy_eV_per_atom": -1.068, "energy_above_hull_meV_per_atom": 106, "cohesive_energy_eV_per_atom": 3.67, "band_gap_eV": 0.0, "states_at_fermi_level_per_eV_per_atom": 0.53, "unenhanced_sommerfeld_coefficient_mJ_per_K2_per_mol_of_atoms": 1.24, "density_g_per_cm3": 5.15, "volume_Å3_per_atom": 29.85, "magnetic_order": "ferromagnetic", "kind_of_order_is_decided_in_this_method": false, "net_moment_μB_per_formula_unit": 0.41, "formation_energy_with_spin_orbit_eV_per_atom": -1.073, "band_gap_with_spin_orbit_eV": 0.0, "states_at_fermi_level_with_spin_orbit_per_eV_per_atom": 0.55, "dimensions_of_bonding": 3, "is_polar": false, "nearest_neighbours_Å": {"Sr–N": 2.5, "Sr–As": 3.25, "Sr–Bi": 3.3}, "neighbours": {"Sr1": "1 N at 2.90 Å, 3 As (1 at 3.25 and 2 at 3.60 Å) and 2 Bi at 3.57 Å", "Sr2": "1 N at 2.68 Å, 3 Bi (1 at 3.30 and 2 at 3.55 Å) and 2 As at 3.56 Å", "Sr3": "2 N at 2.50 Å (180° apart), 2 As at 3.35 Å and 2 Bi at 3.45 Å", "Bi": "9 Sr at 3.30 to 3.57 Å", "As": "9 Sr at 3.25 to 3.60 Å", "N": "6 Sr (4 at 2.50, 1 at 2.68 and 1 at 2.90 Å) [NSr₆ octahedron, uneven bonds]"}, "shortest_distances_of_other_pairs_Å": {"Sr–Sr": 3.53}, "lowest_mixture_of_other_formulas": [{"formula": "Sr3BiN", "space_group": "Pm-3m", "share_of_atoms": 0.561, "formation_energy_eV_per_atom": -1.11, "structure_is_from": "the Materials Project"}, {"formula": "Sr5As4", "space_group": "Cmce", "share_of_atoms": 0.321, "formation_energy_eV_per_atom": -1.361, "structure_is_by_analogy": true}, {"formula": "Sr4Bi3", "space_group": "Pbam", "share_of_atoms": 0.071, "formation_energy_eV_per_atom": -1.121, "structure_is_by_analogy": true}, {"formula": "SrN2", "space_group": "I4/mmm", "share_of_atoms": 0.046, "formation_energy_eV_per_atom": -0.73, "structure_is_from": "the Materials Project"}], "energy_above_that_mixture_meV_per_atom": 106}, "structure": {"cell": {"a": 7.06, "b": 16.736, "c": 7.074}, "sites": [["Sr", "4c", 0, 0.0775, 0.25], ["Sr", "4c", 0, 0.4108, 0.25], ["Sr", "8d", 0.25, 0.25, 0], ["Bi", "4c", 0, 0.608, 0.25], ["As", "4c", 0, 0.8833, 0.25], ["N", "4c", 0, 0.2509, 0.25]], "relaxed_in": "r²SCAN+rVV10", "before_relaxation": {"source": "a calculated one from the Alexandria database", "space_group": "Cmcm", "cell": {"a": 7.166, "b": 16.845, "c": 7.18}, "sites": [["Sr", "4c", 0, 0.0778, 0.25], ["Sr", "4c", 0, 0.4094, 0.25], ["Sr", "8d", 0.25, 0.25, 0], ["Bi", "4c", 0, 0.6078, 0.25], ["As", "4c", 0, 0.8833, 0.25], ["N", "4c", 0, 0.2522, 0.25]]}}, "notes_on_the_results": {"notes": ["Through its 3 As and 1 N, Sr1 shares edges with 6 Sr, and corners with 17 Sr (Sr–As/N–Sr 83 to 180°). Through its 2 As and 1 N, Sr2 shares edges with 4 Sr, and corners with 13 Sr (Sr–As/N–Sr 83 to 180°). Through its 2 As and 2 N, Sr3 shares edges with 8 Sr, and corners with 10 Sr (Sr–N/As–Sr 96 to 179°). That count leaves out Bi.", "The formation energy is relative to fcc Sr (ferromagnetic in r²SCAN+rVV10, unlike the real metal; the moments lower that metal by about 8 meV per Sr atom), rhombohedral Bi, grey As and N₂ molecules.", "The Sr₄Bi₃ in the mixture lies 22 meV per atom below a measured form, which is in space group I-43d (COD 4344124).", "The magnetic order is undecided, since the lowest states are too close to rank with confidence. DFT often gives a metal weak moments that the real one lacks, so this one's may not be real."], "on_the_method": {"known_error": "On compounds with a large volume per atom in our tests, it missed measured formation enthalpies by 0.06 eV per atom and volumes by 1.7% on average. Its competing phases and elements may have used any of our builds. Put on one zero, their energies agreed within 0.13 meV per atom in nine of ten, but about one magnetic run in fifty ended in another state."}}, "run_times": {"relaxation_and_ground_state": ["The learned potential PET-MAD, first guess at the structure, which DFT may not use (14 atoms): 17 s on 4 vCPUs (AMD EPYC).", "r²SCAN+rVV10 single point, 3 runs (14 atoms): from 25 s (90 k-points, light settings) to 34 s (24 k-points, spin-polarised) on 4 vCPUs (Intel Xeon), summing to 86 s.", "r²SCAN+rVV10 single point, 13 runs: from 10 s (14 atoms, 144 k-points, light settings) to 74 s (28 atoms, 72 k-points, spin-polarised, light settings) on 16 vCPUs (Intel Xeon), summing to 6.3 min.", "r²SCAN+rVV10 relaxation, 3 runs: from 22 s (14 atoms, 120 k-points, 5 steps) to 3.2 min (28 atoms, 60 k-points, spin-polarised, 4 steps) on 16 vCPUs (Intel Xeon), summing to 4.3 min.", "r²SCAN+rVV10 single point (14 atoms, 90 k-points, spin-polarised, light settings): 67 s on 16 vCPUs (Intel Xeon).", "r²SCAN+rVV10 single point with band energies (14 atoms, 200 k-points, bands at 110 k-points, spin-polarised): 66 s on 16 vCPUs (Intel Xeon).", "r²SCAN+rVV10 single point with density of states (14 atoms, 48 k-points, 384-point k-mesh for the density of states, spin-polarised): 29 s on 16 vCPUs (Intel Xeon).", "r²SCAN+rVV10+SOC single point with density of states (14 atoms, 48 k-points, 384-point k-mesh for the density of states): 2.1 min on 16 vCPUs (Intel Xeon).", "Together these used 4.2 vCPU-hours."]}}